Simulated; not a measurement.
{"formula": "YBeF5", "space_group": "C2/c", "property": "orbital make-up of the electronic states", "method": {"name": "r²SCAN, with Löwdin's projections of the states", "program": "our DFT code", "known_error": "In our tests on 61 crystals, our DFT code and VASP agreed within 0.05 eV on a centre and 1 point on a share nine times in ten, but another choice of orbitals often changes a share by 10 to 60% of itself, and typically moves a centre by 0.1 eV, or by 0.3 for an early metal's d and 0.7 for a metal's p."}, "notes": ["Our DFT code projects the states on free atoms' orbitals, made orthogonal by Löwdin's method, and our own script averages over energy, so counts and shares are approximate.", "A shell's centre is the mean energy of the middle 80% of its filled states, over all its element's atoms, and its marks are the means around their 10% and 90% points. Its count includes its share of the bonds, so a formally empty shell has one too.", "What a shell has below the lowest energy that is counted, as in the 2s bands of N, O and F, is left out, so its count can be short.", "Energies are from the valence-band top, and states are counted down to −12 eV. A shell may have gaps between its marks, so its centre is a mean and needn't be a level. Weight in a distant band can pull a mark far out, and the centre too.", "The shares of the highest filled and the lowest empty state are means over any states that are degenerate with them. Those within 0.3 eV can differ, since a flatter band nearby can outweigh that state.", "The d shell of Y is wide enough to take in part of the neighbours' states, so its weight in the filled states can be too high.", "The remaining notes are on the crystal's structure and ground state.", "The gap of a halide in r²SCAN is typically 25 to 35% too narrow, by our tests."], "caution": "Some of these results are doubtful; see the notes after them.", "structure": {"cell": {"a": 8.119, "b": 7.472, "c": 8.012, "beta": 118.07}, "sites": [["Y", "4c", 0.25, 0.25, 0], ["Be", "4e", 0, 0.1434, 0.25], ["F", "4e", 0, 0.665, 0.25], ["F", "8f", 0.0993, 0.2579, 0.1643], ["F", "8f", 0.146, 0.0204, 0.4074]], "relaxed_in": "r²SCAN", "starting_structure": "a calculated one from the Alexandria database"}, "values": {"filled_shells": {"Y 4d": {"electrons_per_atom": 0.9, "centre_eV": -1.74, "lower_mark_eV": -3.1, "upper_mark_eV": -0.6}, "F 2p": {"electrons_per_atom": 5.6, "centre_eV": -1.16, "lower_mark_eV": -2.8, "upper_mark_eV": -0.2}}, "shares_within_0.3_eV_of_the_valence_band_top_percent": {"F 2p": 99, "the rest": 1}, "shares_within_0.3_eV_of_the_conduction_band_bottom_percent": {"Y 4d": 2, "F 2p": 1, "the rest": 97}, "shares_of_the_highest_filled_state_percent": {"F 2p": 99}, "shares_of_the_lowest_empty_state_percent": {"Y 4d": 1, "the rest": 99}}, "ground_state": {"method": "r²SCAN", "program": "our DFT code", "energy_above_hull_meV_per_atom": 71, "magnetic_order": "none"}, "notes_on_the_results": {"notes": ["The rest of the states lies in shells that aren't named, such as most elements' outer s, or in no orbital, as between the atoms. At the conduction-band bottom it is so large that the named shells are a poor description. Most metals' empty p shells aren't projected on, so their neighbours' counts and shares take in part of that weight."]}, "run_times": {"this_property": ["Our DFT code, r²SCAN single point with density of states (14 atoms, 5×5×5 k-mesh, 11×11×11 k-mesh for the density of states): 41 s on 16 vCPUs (Intel Xeon)."]}}